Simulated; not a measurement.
{"formula": "Se", "space_group": "P2_12_12_1", "property": "electric field gradients and quadrupole couplings", "method": {"name": "r²SCAN+rVV10", "program": "dft", "known_error": "In our tests on 74 crystals, 83 quadrupole couplings of various elements lay typically 10% from the measured ones, and within 25% four times in five, though small ones can be far off."}, "notes": ["The gradients are for atoms at rest. Vzz is the tensor's principal value of largest size. A site's number counts its element's sites in the structure's order.", "The remaining notes are on the crystal's structure and ground state.", "The gap in r²SCAN+rVV10 is typically 20 to 30% too narrow, by our tests."], "caution": "The crystal's structure or ground state is in some doubt; see the notes after the results.", "values": {"sites": {"Se1": {"Vzz_1e21_V_per_m2": -59.6, "asymmetry": 0.37, "Vzz_axis": "at 88° to its shortest bond (to Se)"}, "Se2": {"Vzz_1e21_V_per_m2": -57.5, "asymmetry": 0.45, "Vzz_axis": "at 87° to its shortest bond (to Se)"}, "Se3": {"Vzz_1e21_V_per_m2": -56.1, "asymmetry": 0.46, "Vzz_axis": "at 86° to its shortest bond (to Se)"}, "Se4": {"Vzz_1e21_V_per_m2": -59.1, "asymmetry": 0.35, "Vzz_axis": "at 86° to its shortest bond (to Se)"}}}, "structure": {"cell": {"a": 6.366, "b": 7.363, "c": 10.836}, "sites": [["Se", "4a", 0.1006, 0.0642, 0.0545], ["Se", "4a", 0.1298, 0.5674, 0.1161], ["Se", "4a", 0.2627, 0.8475, 0.1818], ["Se", "4a", 0.2433, 0.5159, 0.914]], "relaxed_in": "r²SCAN+rVV10", "starting_structure": "a calculated one from the Alexandria database"}, "ground_state": {"method": "r²SCAN+rVV10", "program": "dft", "energy_above_hull_meV_per_atom": 66, "magnetic_order": "none"}, "notes_on_the_results": {"notes": ["By Löwdin's projections, Se1's p orbital along the axis of Vzz holds 1.86 electrons, and the two across it 1.12 each on average; Se2's p orbital along the axis of Vzz holds 1.82 electrons, and the two across it 1.11 each on average; Se4's p orbital along the axis of Vzz holds 1.83 electrons, and the two across it 1.11 each on average. These counts move charge from anions to cations, so they compare only between sites with like neighbours, and to about 0.03 electron. In our tests such counts followed large changes of a gradient, but not always those of about 10%.", "The remaining notes are on the crystal's structure and ground state.", "Another structure of this formula, a measured one (COD 9008579) in space group P3_221, lies 66 meV per atom below the crystal."]}, "run_times": {"this_property": ["r²SCAN+rVV10 single point with electric field gradients (16 atoms, 90 k-points): 18 s on 16 vCPUs (Intel Xeon).", "r²SCAN+rVV10 single point (16 atoms, 90 k-points): 16 s on 16 vCPUs (AMD EPYC).", "Together these used 9.1 vCPU-minutes."]}}